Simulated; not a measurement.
{"formula": "Nb12IrAl3", "space_group": "Pmmm", "property": "electric field gradients and quadrupole couplings", "method": {"name": "r²SCAN", "program": "dft", "known_error": "These runs use's own PAW data, which differ from the ground state's."}, "notes": ["The gradients are for atoms at rest. Vzz is the tensor's principal value of largest size. A coupling is the size of eQVzz/h, for the isotope's tabulated quadrupole moment Q (Stone, IAEA, INDC(NDS)-0833, 2021). A site's number counts its element's sites in the structure's order.", "Spin–orbit coupling is left out, which can move the gradients at and beside Ir. In our tests it moved some heavy elements' by next to nothing, and Bi's in Bi₂Se₃ by over half."], "caution": "Some of these results are doubtful; see the notes after them.", "values": {"sites": {"Nb1": {"Vzz_1e21_V_per_m2": -7.44, "asymmetry": 1.0, "isotope": "93Nb", "quadrupole_coupling_size_MHz": 57.6, "highest_NQR_line_MHz": 8.78}, "Nb2": {"Vzz_1e21_V_per_m2": 16.8, "asymmetry": 0.15, "isotope": "93Nb", "quadrupole_coupling_size_MHz": 130, "highest_NQR_line_MHz": 21.6}, "Nb3": {"Vzz_1e21_V_per_m2": 13.9, "asymmetry": 0.33, "isotope": "93Nb", "quadrupole_coupling_size_MHz": 108, "highest_NQR_line_MHz": 17.8}, "Nb4": {"Vzz_1e21_V_per_m2": 9.03, "asymmetry": 0.13, "isotope": "93Nb", "quadrupole_coupling_size_MHz": 69.9, "highest_NQR_line_MHz": 11.6}, "Nb5": {"Vzz_1e21_V_per_m2": 13.0, "asymmetry": 0.15, "isotope": "93Nb", "quadrupole_coupling_size_MHz": 100, "highest_NQR_line_MHz": 16.7}, "Ir": {"Vzz_1e21_V_per_m2": 0.74, "asymmetry": 0.41, "Vzz_axis": "along c", "isotope": "191Ir", "quadrupole_coupling_size_MHz": 14.6, "highest_NQR_line_MHz": 7.51}, "Al1": {"Vzz_1e21_V_per_m2": -0.05, "asymmetry": 0.59, "isotope": "27Al", "quadrupole_coupling_size_MHz": 0.184, "highest_NQR_line_MHz": 0.052}, "Al2": {"Vzz_1e21_V_per_m2": 0.08, "asymmetry": 0.17, "isotope": "27Al", "quadrupole_coupling_size_MHz": 0.29, "highest_NQR_line_MHz": 0.086}}}, "structure": {"cell": {"a": 5.165, "b": 5.166, "c": 10.373}, "sites": [["Nb", "2m", 0, 0.2537, 0], ["Nb", "2n", 0, 0.2456, 0.5], ["Nb", "2s", 0.5, 0, 0.1192], ["Nb", "2s", 0.5, 0, 0.3707], ["Nb", "4x", 0.2523, 0.5, 0.2471], ["Ir", "1f", 0.5, 0.5, 0], ["Al", "1h", 0.5, 0.5, 0.5], ["Al", "2q", 0, 0, 0.252]], "relaxed_in": "r²SCAN", "starting_structure": "a calculated one from the Alexandria database"}, "ground_state": {"method": "r²SCAN", "program": "dft", "energy_above_hull_meV_per_atom": 10, "magnetic_order": "none"}, "notes_on_the_results": {"notes": ["At Ir, a coarser mesh of k-points changes the gradient by 24%.", "By Löwdin's projections in the DFT code, Ir's d orbitals hold 7.78 electrons, and dxy + dx²−y² − (dxz + dyz)/2 − dz² is −0.01, with z along the axis of Vzz. These counts move charge from anions to cations, so they compare only between sites with like neighbours, and to about 0.03 electron. A positive imbalance makes Vzz more positive, but uneven p orbitals, which aren't counted, often outweigh it.", "The gradient at Ir is less sure than the known error says.", "At Nb1, Nb2, Nb3, Nb4, Nb5, Al1 and Al2, a coarser mesh of k-points may change the gradient by up to a quarter, or by 0.04 × 10²¹ V/m² where it is small.", "Where the asymmetry is near 1, Vzz's sign and axis say little."]}, "run_times": {"this_property": ["r²SCAN single point with electric field gradients (16 atoms, 648 k-points): 3.2 min on 4 vCPUs (Intel Xeon).", "r²SCAN single point with electric field gradients on a coarser k-mesh as a check (16 atoms, 320 k-points): 40 s on 4 vCPUs (Intel Xeon).", "r²SCAN single point (16 atoms, 320 k-points): 19 s on 16 vCPUs (AMD EPYC).", "Together these used 21 vCPU-minutes."]}}